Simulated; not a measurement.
{"formula": "Ba2Nd2Cu2Ti2O11", "space_group": "P4/mmm", "property": "lattice thermal conductivity", "of": {"temperature_K": 300}, "method": {"name": "harmonic phonons by finite displacements in r²SCAN", "program": "Our DFT code for the forces and phonopy 4.13 for the interpolation, with our own scripts for the force constants and sums", "known_error": "In our tests of r²SCAN, 11 of 136 crystals with a measured structure had an imaginary mode, and in 7 crystals whose lowest mode was at 20i to 73i cm⁻¹, VASP's lay within 9 cm⁻¹ of it."}, "notes": ["Our tests of these vibrations against measurement had no crystal with a partly filled 4f shell in the core.", "The remaining notes are on the crystal's structure and ground state.", "Nd is calculated as trivalent, with its 4f electrons held in the core, so their moment and levels are left out. Its PAW file is pslibrary's, regenerated with an added f projector that was set by agreement with VASP.", "r²SCAN can choose the wrong magnetic order, or give one to a crystal that really has none."], "caution": "Some of these results are doubtful; see the notes after them.", "structure": {"cell": {"a": 3.907, "c": 15.822}, "sites": [["Ba", "2g", 0, 0, 0.2665], ["Nd", "1a", 0, 0, 0], ["Nd", "1b", 0, 0, 0.5], ["Cu", "2h", 0.5, 0.5, 0.3929], ["Ti", "2h", 0.5, 0.5, 0.1265], ["O", "1c", 0.5, 0.5, 0], ["O", "2h", 0.5, 0.5, 0.243], ["O", "4i", 0, 0.5, 0.1134], ["O", "4i", 0, 0.5, 0.4032]], "relaxed_in": "r²SCAN", "starting_structure": "a measured one from the Crystallography Open Database"}, "values": {"conductivity_W_per_m_K": null}, "ground_state": {"method": "r²SCAN", "program": "our DFT code", "energy_above_hull_meV_per_atom": 0, "magnetic_order_without_4f_moments": "antiferromagnetic"}, "notes_on_the_results": {"notes": ["No conductivity was calculated, since the Boltzmann equation needs every phonon to be real.", "There are imaginary modes at 6 of the 6 wavevectors that were calculated. The lowest calculated mode is 151i cm⁻¹ at A. It has 92% of its kinetic energy on O. O moves furthest. So the crystal would distort at 0 K, unless zero-point motion prevents it. Heat can make such a structure stable, which harmonic phonons can't show.", "The remaining notes are on the crystal's structure and ground state.", "Without a U, the gap in r²SCAN of a compound with moments on an open d shell can be several times too narrow."]}, "run_times": {"this_property": ["Our DFT code, r²SCAN single point, 59 runs (spin-polarised): from 55 s (38 atoms, 128 k-points) to 9.1 min (76 atoms, 64 k-points) on 16 vCPUs, summing to 5.4 h.", "Our DFT code, PBEsol+U single point, 2 runs (38 atoms, 16 k-points, spin-polarised): 37 to 53 s each on 4 vCPUs (AMD EPYC).", "Our DFT code, PBEsol+U single point, 2 runs (38 atoms, spin-polarised): 58 s (128 k-points) and 72 s (100 k-points) on 16 vCPUs (AMD EPYC).", "Our DFT code, PBEsol+U search for the lowest filling of the orbitals (38 atoms, 9 k-points, spin-polarised, light settings): 38 s on 4 vCPUs (AMD EPYC).", "Our DFT code, PBEsol+U relaxation (38 atoms, 36 k-points, spin-polarised, 9 steps): 2.3 min on 16 vCPUs (AMD EPYC).", "Our DFT code, PBEsol+U single point with band energies, 3 runs (38 atoms, 100 k-points, spin-polarised): from 55 s (bands at 7 k-points) to 68 s (bands at 42 k-points) on 16 vCPUs (AMD EPYC), summing to 3.0 min.", "Our DFT code, PBEsol+U DFPT permittivity and Born charges with their ground state (38 atoms, 50 k-points, 144-point k-mesh for the field's response in a reduced basis, spin-polarised): 9.0 min on 32 vCPUs (Intel Xeon).", "phonopy, phonon spectrum and thermal properties from given force constants (19 atoms): 3 s on 4 vCPUs (AMD EPYC).", "phonopy, phonon density of states from given force constants (19 atoms): 2 s on 4 vCPUs (AMD EPYC).", "Together these used 93 vCPU-hours."]}}